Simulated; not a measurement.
{"formula": "RaCdP2O7", "space_group": "P-1", "property": "electric field gradients and quadrupole couplings", "method": {"name": "r²SCAN", "program": "dft", "known_error": "In our tests on 74 crystals, 83 quadrupole couplings of various elements lay typically 10% from the measured ones, and within 25% four times in five, though small ones can be far off."}, "notes": ["The gradients are for atoms at rest. Vzz is the tensor's principal value of largest size. A coupling is the size of eQVzz/h, for the isotope's tabulated quadrupole moment Q (Stone, IAEA, INDC(NDS)-0833, 2021). A site's number counts its element's sites in the structure's order.", "We haven't compared a gradient at Ra with measurement, so the known error doesn't cover it.", "The values leave out spin–orbit coupling.", "The remaining notes are on the crystal's structure and ground state.", "Nearly all the compounds of Ra from which the hull is built are copies of like elements' compounds, so a missing competing phase is likelier than usual.", "The gap in r²SCAN is typically 20 to 30% too narrow, by our tests."], "values": {"sites": {"Ra": {"Vzz_1e21_V_per_m2": 19.6, "asymmetry": 0.54}, "Cd": {"Vzz_1e21_V_per_m2": 12.7, "asymmetry": 0.42}, "P1": {"Vzz_1e21_V_per_m2": 6.36, "asymmetry": 0.47}, "P2": {"Vzz_1e21_V_per_m2": 5.24, "asymmetry": 0.26}, "O1": {"Vzz_1e21_V_per_m2": 8.37, "asymmetry": 0.4, "Vzz_axis": "towards a neighbouring P", "isotope": "17O", "quadrupole_coupling_size_MHz": 5.18, "highest_NQR_line_MHz": 1.51}, "O2": {"Vzz_1e21_V_per_m2": 8.22, "asymmetry": 0.37, "Vzz_axis": "towards a neighbouring P", "isotope": "17O", "quadrupole_coupling_size_MHz": 5.09, "highest_NQR_line_MHz": 1.49}, "O3": {"Vzz_1e21_V_per_m2": 8.43, "asymmetry": 0.4, "Vzz_axis": "towards a neighbouring P", "isotope": "17O", "quadrupole_coupling_size_MHz": 5.22, "highest_NQR_line_MHz": 1.52}, "O4": {"Vzz_1e21_V_per_m2": 13.1, "asymmetry": 0.45, "Vzz_axis": "at 25° to its shortest bond (to P)", "isotope": "17O", "quadrupole_coupling_size_MHz": 8.11, "highest_NQR_line_MHz": 2.35}, "O5": {"Vzz_1e21_V_per_m2": 7.72, "asymmetry": 0.01, "Vzz_axis": "towards a neighbouring P", "isotope": "17O", "quadrupole_coupling_size_MHz": 4.78, "highest_NQR_line_MHz": 1.43}, "O6": {"Vzz_1e21_V_per_m2": 9.19, "asymmetry": 0.53, "Vzz_axis": "towards a neighbouring P", "isotope": "17O", "quadrupole_coupling_size_MHz": 5.69, "highest_NQR_line_MHz": 1.63}, "O7": {"Vzz_1e21_V_per_m2": 8.26, "asymmetry": 0.37, "Vzz_axis": "towards a neighbouring P", "isotope": "17O", "quadrupole_coupling_size_MHz": 5.11, "highest_NQR_line_MHz": 1.49}}}, "structure": {"cell": {"a": 5.691, "b": 7.151, "c": 7.782, "alpha": 78.83, "beta": 89.73, "gamma": 87.09}, "sites": [["Ra", "2i", 0.2336, 0.2344, 0.4335], ["Cd", "2i", 0.2137, 0.3499, 0.9012], ["P", "2i", 0.2792, 0.8319, 0.9098], ["P", "2i", 0.2789, 0.7308, 0.295], ["O", "2i", 0.0616, 0.6107, 0.3083], ["O", "2i", 0.0909, 0.6861, 0.8982], ["O", "2i", 0.2303, 0.0244, 0.7948], ["O", "2i", 0.2671, 0.8729, 0.1079], ["O", "2i", 0.2742, 0.8527, 0.4336], ["O", "2i", 0.477, 0.2596, 0.1121], ["O", "2i", 0.4965, 0.3968, 0.6962]], "relaxed_in": "r²SCAN", "starting_structure": "a guess, made by putting other elements into another crystal's structure, with its cell estimated from like compounds, by learned potentials and a fit to DFT's volumes"}, "ground_state": {"method": "r²SCAN", "program": "dft", "energy_above_hull_meV_per_atom": 0, "magnetic_order": "none"}, "notes_on_the_results": {"notes": ["By Löwdin's projections, O3's p orbital along the axis of Vzz holds 1.56 electrons, and the two across it 1.78 each on average; O4's p orbital along the axis of Vzz holds 1.48 electrons, and the two across it 1.81 each on average; O6's p orbital along the axis of Vzz holds 1.57 electrons, and the two across it 1.79 each on average. These counts move charge from anions to cations, so they compare only between sites with like neighbours, and to about 0.03 electron. In our tests such counts followed large changes of a gradient, but not always those of about 10%."]}, "run_times": {"this_property": ["r²SCAN single point with electric field gradients (22 atoms, 144 k-points): 43 s on 16 vCPUs (Intel Xeon).", "r²SCAN single point (22 atoms, 144 k-points): 51 s on 16 vCPUs (Intel Xeon).", "Together these used 25 vCPU-minutes."]}}